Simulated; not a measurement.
{"formula": "Gd4Ga2O9", "space_group": "P2_1/c", "property": "electric field gradients and quadrupole couplings", "method": {"name": "r²SCAN", "program": "dft", "known_error": "In our tests on 74 crystals, none a known magnet or with a U, 83 quadrupole couplings lay typically 10% from the measured ones, but small ones can be far off, and in four salts with nearly degenerate d orbitals Fe's Mössbauer splittings were mostly 1.6 to 3 times too large."}, "notes": ["The gradients are for atoms at rest. Vzz is the tensor's principal value of largest size. A coupling is the size of eQVzz/h, for the isotope's tabulated quadrupole moment Q (Stone, IAEA, INDC(NDS)-0833, 2021). A site's number counts its element's sites in the structure's order.", "Spin–orbit coupling is left out, which can move the gradients at and beside Gd. In our tests it moved some heavy elements' by next to nothing, and Bi's in Bi₂Se₃ by over half.", "The gradient at Gd1, Gd2, Gd3 and Gd4 is less sure than the known error says: in our tests on three metals, Gd's was 0.4 to 1.6 times the measured one.", "The gradients are those of the magnetic state, whose order, uneven filling of the orbitals or slight distortion can give a site a gradient or an asymmetry that the structure's symmetry forbids. Where it makes a site's atoms differ, the largest is given. An NQR line leaves out the hyperfine field of that order, which would split it.", "The remaining notes are on the crystal's structure and ground state.", "The gap in r²SCAN is typically 20 to 30% too narrow, by our tests.", "r²SCAN can choose the wrong magnetic order, or give one to a crystal that really has none."], "caution": "Some of these results are doubtful; see the notes after them.", "values": {"sites": {"Gd1": {"Vzz_1e21_V_per_m2": 18.1, "asymmetry": 0.53, "isotope": "155Gd", "quadrupole_coupling_size_MHz": 555, "highest_NQR_line_MHz": 290}, "Gd2": {"Vzz_1e21_V_per_m2": -11.2, "asymmetry": 0.8, "isotope": "155Gd", "quadrupole_coupling_size_MHz": 343, "highest_NQR_line_MHz": 189}, "Gd3": {"Vzz_1e21_V_per_m2": 23.0, "asymmetry": 0.84, "isotope": "155Gd", "quadrupole_coupling_size_MHz": 707, "highest_NQR_line_MHz": 393}, "Gd4": {"Vzz_1e21_V_per_m2": -12.8, "asymmetry": 0.69, "isotope": "155Gd", "quadrupole_coupling_size_MHz": 392, "highest_NQR_line_MHz": 211}, "Ga1": {"Vzz_1e21_V_per_m2": 7.82, "asymmetry": 0.96, "Vzz_axis": "at 74° to its shortest bond (to O)", "isotope": "69Ga", "quadrupole_coupling_size_MHz": 32.3, "highest_NQR_line_MHz": 18.5}, "Ga2": {"Vzz_1e21_V_per_m2": 9.06, "asymmetry": 0.33, "Vzz_axis": "at 78° to its shortest bond (to O)", "isotope": "69Ga", "quadrupole_coupling_size_MHz": 37.5, "highest_NQR_line_MHz": 19.1}, "O1": {"Vzz_1e21_V_per_m2": 5.7, "asymmetry": 0.2, "isotope": "17O", "quadrupole_coupling_size_MHz": 3.53, "highest_NQR_line_MHz": 1.05}, "O2": {"Vzz_1e21_V_per_m2": 4.28, "asymmetry": 0.07, "isotope": "17O", "quadrupole_coupling_size_MHz": 2.65, "highest_NQR_line_MHz": 0.793}, "O3": {"Vzz_1e21_V_per_m2": 6.63, "asymmetry": 0.16, "isotope": "17O", "quadrupole_coupling_size_MHz": 4.11, "highest_NQR_line_MHz": 1.23}, "O4": {"Vzz_1e21_V_per_m2": 1.05, "asymmetry": 0.42, "isotope": "17O", "quadrupole_coupling_size_MHz": 0.653, "highest_NQR_line_MHz": 0.19}, "O5": {"Vzz_1e21_V_per_m2": 5.38, "asymmetry": 0.21, "isotope": "17O", "quadrupole_coupling_size_MHz": 3.33, "highest_NQR_line_MHz": 0.99}, "O6": {"Vzz_1e21_V_per_m2": -4.41, "asymmetry": 0.91, "isotope": "17O", "quadrupole_coupling_size_MHz": 2.73, "highest_NQR_line_MHz": 0.733}, "O7": {"Vzz_1e21_V_per_m2": 1.1, "asymmetry": 0.67, "isotope": "17O", "quadrupole_coupling_size_MHz": 0.679, "highest_NQR_line_MHz": 0.19}, "O8": {"Vzz_1e21_V_per_m2": 5.63, "asymmetry": 0.03, "isotope": "17O", "quadrupole_coupling_size_MHz": 3.48, "highest_NQR_line_MHz": 1.04}, "O9": {"Vzz_1e21_V_per_m2": 5.24, "asymmetry": 0.15, "isotope": "17O", "quadrupole_coupling_size_MHz": 3.24, "highest_NQR_line_MHz": 0.968}}}, "structure": {"cell": {"a": 7.505, "b": 10.684, "c": 11.408, "beta": 108.21}, "sites": [["Gd", "4e", 0.0839, 0.1156, 0.4093], ["Gd", "4e", 0.235, 0.6141, 0.7175], ["Gd", "4e", 0.2756, 0.0953, 0.8021], ["Gd", "4e", 0.4083, 0.631, 0.0593], ["Ga", "4e", 0.0851, 0.6777, 0.3877], ["Ga", "4e", 0.4488, 0.1725, 0.122], ["O", "4e", 0.0226, 0.5221, 0.3224], ["O", "4e", 0.0342, 0.2285, 0.7487], ["O", "4e", 0.1153, 0.7378, 0.5422], ["O", "4e", 0.189, 0.0044, 0.6048], ["O", "4e", 0.317, 0.2365, 0.9726], ["O", "4e", 0.32, 0.7314, 0.3848], ["O", "4e", 0.335, 0.0016, 0.3923], ["O", "4e", 0.4326, 0.0052, 0.142], ["O", "4e", 0.4773, 0.2417, 0.7675]], "relaxed_in": "r²SCAN", "starting_structure": "a calculated one from the Materials Project"}, "ground_state": {"method": "r²SCAN", "program": "dft", "energy_above_hull_meV_per_atom": 27, "magnetic_order": "antiferromagnetic", "kind_of_order_is_decided_in_this_method": false}, "notes_on_the_results": {"notes": ["By Löwdin's projections, Ga1's p orbital along the axis of Vzz holds 0.42 electrons, and the two across it 0.46 each on average; Ga2's p orbital along the axis of Vzz holds 0.42 electrons, and the two across it 0.46 each on average. These counts move charge from anions to cations, so they compare only between sites with like neighbours, and to about 0.03 electron. In our tests an imbalance of under 0.2 electron followed the gradient poorly.", "Where the asymmetry is near 1, Vzz's sign and axis say little.", "The remaining notes are on the crystal's structure and ground state.", "The magnetic order is undecided, since the lowest states are too close to rank with confidence."]}, "run_times": {"this_property": ["r²SCAN single point with electric field gradients (60 atoms, 48 k-points, spin-polarised): 7.8 min on 16 vCPUs (AMD EPYC).", "r²SCAN single point (60 atoms, 48 k-points, spin-polarised): 9.0 min on 16 vCPUs (AMD EPYC).", "Together these used 4.5 vCPU-hours."]}}